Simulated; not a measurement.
{"film": "amorphous In–Ga–Zn oxide (In:Ga:Zn = 1:1:2)", "defect": "two added H, from a split H₂", "method": "Plane-wave PAW DFT in VASP 6.6.1, with the potentials In_d, Ga_d_GW, Zn, O and H, at 450 eV, in a periodic amorphous cell of about 72 metal atoms, made self-consistent at the one k-point (¼, ¼, ¼). Each run begins with a rough one in PBEsol, which in a charged cell gives a BRMIX warning, as it starts from neutral atoms. Every run is a single point at a structure that r²SCAN relaxed in our DFT code, in a cell that a learned potential had quenched. A defect's structure is a minimum from a search about one site. It needn't be the lowest there, nor its charge the stable one. The cell has one defect for about 100 O, and a uniform background cancels any charge. Its O are matched to the perfect film's by the least movement, which also names any vacant site, and a distance from the defect is from the nearest of that site and its H. r²SCAN and LAK are meta-GGAs, and HSE06 is a screened hybrid. A quadrupole coupling, as NMR sees it, is C_Q = eQV_zz/h, where V_zz is the largest principal value in size of the electric field gradient at the nucleus, with the atoms at rest and no spin. η is that tensor's asymmetry, from 0 to 1, and near 1 the sign of C_Q means little. Q is 2.85783 for ²H, −25.58 for ¹⁷O, 772 for ¹¹⁵In, 107 for ⁷¹Ga and 122 for ⁶⁷Zn, in mb (Pyykkö, Mol. Phys. 116, 1328, 2018), the last good to 8%. The cores are frozen, so their polarisation is left out. The atoms described are any H, any hydroxyl's O, the nearest metal to any H on metal and, where electrons are trapped, the nearby metal or pair of metals whose spheres gain most s electrons in r²SCAN. Beside an H, those must also match the metals that hold the electrons in our DFT code. If that leaves no O or no metal, the most changed one is added, which is that within 4 Å whose 1s level the defect moves most, up or down. In, Ga and Zn count as bonded to O within 2.65, 2.35 and 2.5 Å, and to H within 2.45, 2.2 and 2.25, and H to O within 1.3.", "film's_making": "The film is modelled by 8 cubic, periodic and stoichiometric cells of 162 atoms, with no surface and no hydrogen of their own. A learned potential cooled each from a melt, at 30 K/ps from 1,900 to 700 K, at no pressure. Most compositions were cooled more slowly, but those like this one then tend to crystallise. r²SCAN relaxed the cells to zero pressure, though a cube keeps a shear stress of about 1 GPa, and aged them: it put a vacancy (neutral, and +2) or a proton at each O, or a hydride beside each metal atom, relaxed, undid that and relaxed again, and kept any form that was over 0.04 eV lower with no O–O or metal–metal bond. A wider search can still find lower ones. A sputtered or ALD film isn't made so, and its structure may differ.", "known_errors": "Against PySCF's r²SCAN with all electrons in 11 small molecules, the gradients at In, Ga and Zn were on average 10 to 12% too small with the usual potentials, and 2 to 4% with semicore ones, which free the next s and p shells. With either they were about 4% too small at O, and 3% too large at H. In four cells of amorphous InGaZnO₄, semicore potentials raised In's by 10%, Ga's by 9% and Zn's by 4%. No value here is corrected for that. In five defects' cells with the usual potentials, a cutoff of 600 eV or four k-points moved an element's in r²SCAN by under 1% on average. No larger cell was tried, and no second code has repeated a film.", "lab_check": "Against seven measured couplings of Zn, Ga and O in crystalline oxides and hydroxides, r²SCAN's median miss was 20%, which misses our bar of 15%, LAK's 20% and HSE06's 18%. r²SCAN's were 20 to 26% too small at three Ga, 43% at the one Zn, and up to 17% too large at three O. With semicore potentials, which we tried afterwards, its median miss was 18%. We found none at In or H, or in a film.", "series": "Quadrupole couplings: split H₂ molecules in amorphous In–Ga–Zn oxide (In:Ga:Zn = 1:1:2)", "cell": {"name": "cell 2, site 116", "atoms_with_no_defect": "In18 Ga18 Zn36 O90", "side_Å": 12.79, "film's_density_g/cm³": 5.67}, "charge": "0", "hydrogen_is": "one H on metal and a hydroxyl", "atoms_within_4_Å_of_the_defect_or_described_below,_by_their_numbers_in_this_cell,_xyz_in_Å": "H 162: 0.00 0.00 0.00; H 163: -1.29 -0.11 0.93; O 108: -2.01 -0.46 1.50; Zn 55: -0.15 -1.51 -0.55; Zn 54: -2.54 1.01 2.72; O 140: -0.64 1.71 2.45; In 7: -0.72 -2.06 2.55; In 1: -3.62 -0.79 -0.06; O 138: -2.67 1.65 -0.49; O 102: -2.09 -1.16 -1.49; In 11: -1.22 2.70 0.65; O 135: -0.71 -2.92 0.67; O 116: 0.67 2.80 -0.14; O 127: 1.14 -1.84 -1.94; Zn 43: 0.97 2.07 -1.82; O 118: 0.96 -0.85 2.70; Zn 58: -2.02 0.86 -2.07; O 77: -0.33 1.00 -2.91; Ga 18: 1.04 0.95 2.85; Ga 23: 0.89 -0.43 -3.07; O 72: -2.57 -2.03 3.55; O 113: -3.17 2.70 1.90; O 89: 2.34 0.70 -2.58; O 120: 2.47 1.63 1.98; O 142: -3.82 -2.68 0.81; O 99: -4.86 0.50 1.03", "nuclei": [{"nucleus": "²H of atom 162", "is": "an H on metal", "neighbours_(and_how_many_O_each_metal_has)": "Zn at 1.61 Å (3 O); nearest O at 2.55 and 2.81 Å; H at 1.59 Å", "C_Q_MHz": {"r²SCAN": 0.051, "LAK": 0.053, "HSE06": 0.052}, "η": {"r²SCAN": 0.26, "LAK": 0.25, "HSE06": 0.27}}, {"nucleus": "²H of atom 163", "is": "a hydroxyl's H", "neighbours_(and_how_many_O_each_metal_has)": "nearest O at 0.988 and 2.45 Å; its O has Zn at 1.98 Å (4 O), In at 2.27 Å (5 O), In at 2.31 Å (5 O); H at 1.59 Å", "C_Q_MHz": {"r²SCAN": 0.227, "LAK": 0.223, "HSE06": 0.228}, "η": {"r²SCAN": 0.01, "LAK": 0.02, "HSE06": 0.02}}, {"nucleus": "¹⁷O of atom 108", "is": "a hydroxyl's O", "neighbours_(and_how_many_O_each_metal_has)": "Zn at 1.98 Å (4 O), In at 2.27 Å (5 O), In at 2.31 Å (5 O); H at 0.988 Å", "from_the_defect_Å": 0.99, "in_the_perfect_film": "Zn at 1.92 Å (4 O), In at 2.12 Å (5 O), In at 2.12 Å (6 O)", "moved_from_there_Å": 0.13, "in_the_perfect_film_in_r²SCAN": {"C_Q_MHz": 4.25, "η": 0.44}, "C_Q_MHz": {"r²SCAN": -4.71, "LAK": -5.07, "HSE06": -4.66}, "η": {"r²SCAN": 0.27, "LAK": 0.24, "HSE06": 0.3}}, {"nucleus": "⁶⁷Zn of atom 55", "is": "the nearest metal to an H on metal", "neighbours": "O at 1.93, 1.94 and 2.18 Å; H at 1.61 Å; nearest metal Ga at 2.93 Å", "from_the_defect_Å": 1.61, "in_the_perfect_film": "O at 1.85, 1.86 and 1.99 Å; nearest metal Ga at 2.98 Å", "moved_from_there_Å": 0.61, "in_the_perfect_film_in_r²SCAN": {"C_Q_MHz": 52.9, "η": 0.48}, "C_Q_MHz": {"r²SCAN": 28.9, "LAK": 29.4, "HSE06": 29.8}, "η": {"r²SCAN": 0.24, "LAK": 0.24, "HSE06": 0.27}}], "other_atoms_within_4_Å": {"columns": "the atom (and its neighbours), its distance from the defect in Å, C_Q in MHz in the perfect film in r²SCAN, the same here in r²SCAN, LAK and HSE06, and η here in r²SCAN", "rows": ["Zn 54 (4 O) 2.45 28.6 26.6 26.9 27.1 0.75", "O 140 (InGaZn2) 2.45 -2.53 -2.55 -2.40 -2.69 0.87", "In 7 (5 O) 2.60 -179 -123 -122 -131 0.79", "In 1 (5 O, was 6 O) 2.62 -110 -174 -175 -185 0.39", "O 138 (In2Zn, was In3Zn) 2.65 3.91 4.19 3.86 4.39 0.46", "O 102 (InGaZn2) 2.76 2.02 -2.75 -2.64 -2.90 0.89", "In 11 (5 O) 2.82 -150 -141 -140 -151 0.65", "O 135 (InGaZn) 2.88 5.86 5.77 5.41 5.97 0.38", "O 116 (In2Zn) 2.88 5.89 6.17 5.75 6.40 0.25", "O 127 (GaZn2) 2.91 5.17 5.47 5.10 5.65 0.55", "Zn 43 (4 O) 2.92 -23.7 -24.8 -25.1 -26.0 0.67", "O 118 (InGa2) 2.95 3.85 4.55 4.19 4.77 0.33", "Zn 58 (4 O) 3.02 25.0 -25.2 -25.5 -26.3 0.59", "O 77 (GaZn2, was InGaZn2) 3.10 2.50 2.63 2.51 2.69 0.80", "Ga 18 (4 O) 3.18 23.7 22.7 22.7 23.5 0.42", "Ga 23 (4 O) 3.22 22.9 25.2 25.2 26.1 0.30", "O 72 (InGa2) 3.49 6.13 6.35 5.97 6.56 0.11", "O 113 (In2Zn2) 3.52 2.21 2.19 2.02 2.27 0.66", "O 89 (GaZn3) 3.55 -1.37 1.13 -1.12 1.13 0.97", "O 120 (InGaZn) 3.56 5.20 5.24 4.74 5.50 0.32", "O 142 (InGaZn) 3.62 5.65 5.65 5.25 5.87 0.42", "O 99 (In2Zn2) 3.63 -1.50 -1.84 -1.71 -1.97 0.29"]}, "run_times": ["r²SCAN ground state, with core levels and field gradients, in VASP, 2 runs (162 to 164 atoms): 608 to 890 s each on 16 vCPUs (AMD EPYC, Intel Xeon).", "LAK ground state, with core levels and field gradients, in VASP (164 atoms): 670 s on 16 vCPUs (AMD EPYC).", "HSE06 ground state, with core levels and field gradients, in VASP (164 atoms): 3,633 s on 16 vCPUs (AMD EPYC)."]}